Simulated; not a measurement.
{"formula": "TiVAl6", "space_group": "P4/mmm", "property": "electric field gradients and quadrupole couplings", "method": {"name": "r²SCAN", "program": "dft", "known_error": "In our tests on 74 crystals, 83 quadrupole couplings of various elements lay typically 10% from the measured ones, and within 25% four times in five, though small ones can be far off."}, "notes": ["The gradients are for atoms at rest. Vzz is the tensor's principal value of largest size. A coupling is the size of eQVzz/h, for the isotope's tabulated quadrupole moment Q (Stone, IAEA, INDC(NDS)-0833, 2021). A site's number counts its element's sites in the structure's order."], "caution": "Some of these results are doubtful; see the notes after them.", "values": {"sites": {"Ti": {"Vzz_1e21_V_per_m2": -2.01, "asymmetry": 0.0, "isotope": "49Ti", "quadrupole_coupling_size_MHz": 12.0, "highest_NQR_line_MHz": 2.57}, "V": {"Vzz_1e21_V_per_m2": -4.31, "asymmetry": 0.0, "isotope": "51V", "quadrupole_coupling_size_MHz": 5.41, "highest_NQR_line_MHz": 1.16}, "Al1": {"Vzz_1e21_V_per_m2": 3.13, "asymmetry": 0.0, "Vzz_axis": "along c", "isotope": "27Al", "quadrupole_coupling_size_MHz": 11.1, "highest_NQR_line_MHz": 3.32}, "Al2": {"Vzz_1e21_V_per_m2": 3.43, "asymmetry": 0.0, "Vzz_axis": "along c", "isotope": "27Al", "quadrupole_coupling_size_MHz": 12.2, "highest_NQR_line_MHz": 3.65}, "Al3": {"Vzz_1e21_V_per_m2": -0.96, "asymmetry": 0.24, "Vzz_axis": "along c", "isotope": "27Al", "quadrupole_coupling_size_MHz": 3.41, "highest_NQR_line_MHz": 1.01}}}, "structure": {"cell": {"a": 3.781, "c": 8.417}, "sites": [["Ti", "1a", 0, 0, 0], ["V", "1d", 0.5, 0.5, 0.5], ["Al", "1b", 0, 0, 0.5], ["Al", "1c", 0.5, 0.5, 0], ["Al", "4i", 0, 0.5, 0.255]], "relaxed_in": "r²SCAN", "starting_structure": "a guess, made by putting other elements into another crystal's structure, and relaxing or resizing it with learned potentials"}, "ground_state": {"method": "r²SCAN", "program": "dft", "energy_above_hull_meV_per_atom": 8, "magnetic_order": "none"}, "notes_on_the_results": {"notes": ["By Löwdin's projections, Al1's p orbital along the axis of Vzz holds 0.58 electrons, and the two across it 0.78 each on average; Al2's p orbital along the axis of Vzz holds 0.57 electrons, and the two across it 0.79 each on average; Al3's p orbital along the axis of Vzz holds 0.85 electrons, and the two across it 0.74 each on average. These counts move charge from anions to cations, so they compare only between sites with like neighbours, and to about 0.03 electron. In our tests such counts followed large changes of a gradient, but not always those of about 10%.", "At Ti and V, a coarser mesh of k-points may change the gradient by up to a quarter, or by 0.04 × 10²¹ V/m² where it is small."]}, "run_times": {"this_property": ["r²SCAN single point with electric field gradients (8 atoms, 3,150 k-points): 8 s on 16 vCPUs (AMD EPYC).", "r²SCAN single point with electric field gradients (8 atoms, 1,568 k-points): 12 s on 4 vCPUs (AMD EPYC).", "r²SCAN single point (8 atoms, 726 k-points): 11 s on 4 vCPUs (AMD EPYC).", "Together these used 3.7 vCPU-minutes."]}}